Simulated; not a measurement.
{"material": "C2/m Hf₂Te(100) on Pm-3n Nb₃Pt(110)", "family": "joints between two conductors", "design": {"substrate": "Nb3Pt", "film": "Hf2Te", "fit": 1}, "method": "One abrupt interface between two stoichiometric slabs in vacuum, at 0 K, with the film strained to the substrate. Indices are on the axes of each space group's standard setting. Each crystal was relaxed beforehand in r²SCAN+rVV10 in VASP. The learned potential PET-MAD ranked its faces and endings, and with D3 chose the arrangement, and but for magnetic metals and some other magnets set the film's thinning and inner displacements and each slab's far face, which DFT holds as they are. r²SCAN+rVV10 in our DFT code (PAW, 480 eV, dipole correction) relaxed up to 6 Å on each side of the interface, and the same atoms of each slab alone, for up to three pairs of endings. The values are those of the pair with the highest work of separation less the cost of its two cuts, which is the potential's less what the bare slabs gain in DFT.", "check_against_measurements": {"summary": "The works were compared with published values for 30 pairs. The 6 pairs of solid elements, whose values rest on estimated surface energies, were 0.27 J/m² off (root mean square), but the 24 of a metal on a carbide, nitride or boride, mostly measured as liquid drops and then raised by 28% (the median by which the solid metals' calculated surface energies exceed their liquids' measured surface tensions), were 1.3 J/m² too high on average, and their differences hardly beat predicting none (1.15 against 1.26 J/m²). The work functions of 41 faces, nearly all of elements, were 0.31 eV off, and 0.11 eV too low on average. Works between other compounds, and the distance, are unchecked. About a fifth of the library was added after this comparison: most of its magnets, ordered alloys and semimetals, every crystal of over 24 atoms, and those with Pr, Nd or a noble gas.", "properties": {"work of separation": {"bar": "missed, with an error in a change of 1.18 J/m², against a bar of 0.45 and 1.44 for predicting no change", "least_change_taken_as_resolved": "1.45 J/m²"}, "contact potential": {"bar": "missed, with an error in a change of 0.41 eV, against a bar of 0.30 and 0.82 for predicting no change", "least_change_taken_as_resolved": "0.45 eV"}}}, "warnings": ["Nothing tests how far the two crystals would react in time, or whether this interface could be grown. Other faces, endings or oxygen contents can give very different values."], "substrate": {"formula": "Nb3Pt", "space_group": "Pm-3n", "lattice_lengths_A": [5.159, 5.159, 5.159], "face": "(110)", "cells_in_the_ending": 1, "outer_planes_before_relaxing": "Nb₂, Nb₂ at 0.9 Å, Pt₂ at 1.8 Å, Nb₂ at 2.7 Å", "on_the_relaxed_bare_face": "each element's outermost atom lies at a depth of 0.0 Å for Nb and 1.4 Å for Pt", "bare_work_function_eV": 4.11}, "film": {"formula": "Hf2Te", "space_group": "C2/m", "lattice_lengths_A": [15.157, 3.735, 10.036], "face": "(100)", "cells_in_the_ending": 1, "outer_planes_before_relaxing": "Hf₂Te, Te at 0.8 Å, Hf at 2.1 Å, Hf₂ at 2.5 Å", "on_the_relaxed_bare_face": "each element's outermost atom lies at a depth of 0.0 Å for Te and 0.3 Å for Hf", "note": "The lattice lengths are the unstrained crystal's, and the bare levels the strained film's.", "bare_work_function_eV": 4.09}, "fit": "2 cells of Hf₂Te(100) on 2 of Nb₃Pt(110), with [010] along [1-10], in 75.3 Å² and 112 atoms; the film is strained by +2.8% and −2.3% in the plane and +0.4% along its normal", "values": {"work_of_separation_J_per_m2": 2.97, "shortest_distance_across_A": 2.8, "contact_potential_eV": -0.02}, "standard_errors": {}, "definitions": {"work_of_separation_J_per_m2": "The energy to part the interface into two relaxed slabs, with the film still strained.", "shortest_distance_across_A": "The shortest distance between an atom of the substrate and one of the film.", "contact_potential_eV": "The film's work function less the substrate's, on the bare faces that join."}, "search": ["the learned potential PET-MAD, with D3's dispersion, relaxed 30 placings of 3 pairs of endings, and has a work of separation of 3.25 J/m² for this one", "Nb₃Pt ends, before relaxing and in one cell of its face, in Nb₂, Nb₂ at 0.9 Å, Pt₂ at 1.8 Å, Nb₂ at 2.7 Å", "Hf₂Te ends, before relaxing and in one cell of its face, in Hf₂Te, Te at 0.8 Å, Hf at 2.1 Å, Hf₂ at 2.5 Å"], "other_endings": ["in the same DFT with Nb₃Pt ending in Pt₂, Nb₂ at 0.9 Å, Nb₂ at 1.8 Å, Nb₂ at 2.7 Å, which ranks 0.22 J/m² behind: contact potential −0.77 eV and work of separation 2.79 J/m², with a bare work function of 4.86 eV for Nb₃Pt and Hf–Pt nearest across (its joined cell's furthest atom, of Hf, moved 0.41 Å)", "in the same DFT with Nb₃Pt ending in Nb₂, Pt₂ at 0.9 Å, Nb₂ at 1.8 Å, Nb₂ at 2.7 Å, which ranks 0.28 J/m² behind: contact potential +0.34 eV and work of separation 2.66 J/m², with a bare work function of 3.75 eV for Nb₃Pt and Hf–Pt nearest across (its joined cell's furthest atom, of Hf, moved 1.44 Å; less sure, for a rearranged joined cell)"], "bonding": "shortest distance across 2.80 Å (Hf–Nb, the film's atom first); contacts within 1.17 times their covalent radii and 0.7 Å of both atoms' shortest: Hf–Nb 19.9 per nm² at 2.80–3.53 Å, Te–Nb 14.6 per nm² at 2.83–3.46 Å, Hf–Pt 2.7 per nm² at 3.13–3.26 Å", "structure": {"cell_A": [[0.0, 7.296, 0.0], [-10.318, 0.0, 0.0], [0.0, 0.0, 40.96]], "symbols": "Nb Nb Pt Pt Nb Nb Nb Nb Nb Nb Pt Pt Nb Nb Nb Nb Nb Nb Pt Pt Nb Nb Nb Nb Nb Nb Pt Pt Nb Nb Nb Nb Nb Nb Pt Pt Nb Nb Nb Nb Nb Nb Pt Pt Nb Nb Nb Nb Nb Nb Pt Pt Nb Nb Nb Nb Nb Nb Pt Pt Nb Nb Nb Nb Te Hf Hf Te Hf Hf Hf Hf Te Hf Hf Te Te Hf Hf Te Hf Hf Hf Hf Te Hf Hf Te Te Hf Hf Te Hf Hf Hf Hf Te Hf Hf Te Te Hf Hf Te Hf Hf Hf Hf Te Hf Hf Te", "substrate_atoms": 64, "positions_from_the_learned_potential_A": [[-2.55, 1.01, 6.61], [-5.13, 2.62, 6.62], [-5.15, 0.02, 7.47], [-2.57, 3.62, 7.47], [-2.58, 6.43, 8.21], [-5.16, 4.52, 8.22], [-3.86, 1.82, 9.24], [-1.28, 1.83, 9.24], [-2.58, 4.62, 10.05], [-5.16, 6.32, 10.06], [-5.16, 3.66, 11.0], [-2.58, 7.28, 11.0], [-2.58, 2.74, 11.9], [-5.16, 0.91, 11.9], [-3.87, 5.47, 12.81], [-1.29, 5.47, 12.81], [-2.58, 0.91, 13.72], [-5.16, 2.74, 13.72], [-5.16, 0.0, 14.63], [-2.58, 3.65, 14.63], [-2.56, 6.37, 15.54], [-5.16, 4.52, 15.56], [-3.86, 1.83, 16.44], [-1.27, 1.87, 16.45], [-2.56, 4.54, 17.34], [-5.25, 6.44, 17.27], [-5.16, 3.39, 18.3], [-2.55, 0.08, 18.12], [-2.5, 2.72, 19.26], [-5.14, 0.8, 19.28], [-3.82, 5.4, 19.54], [-1.25, 5.72, 20.02], [-7.71, 1.01, 6.61], [-10.29, 2.62, 6.62], [-10.31, 0.02, 7.47], [-7.73, 3.62, 7.47], [-7.74, 6.43, 8.21], [-0.0, 4.52, 8.22], [-9.02, 1.82, 9.24], [-6.44, 1.83, 9.24], [-7.74, 4.62, 10.05], [-0.0, 6.32, 10.06], [-10.32, 3.66, 11.0], [-7.74, 7.28, 11.0], [-7.74, 2.74, 11.9], [0.0, 0.91, 11.9], [-9.03, 5.47, 12.81], [-6.45, 5.47, 12.81], [-7.74, 0.91, 13.72], [0.0, 2.74, 13.72], [0.0, 0.0, 14.63], [-7.74, 3.65, 14.63], [-7.77, 6.38, 15.57], [-10.31, 4.58, 15.58], [-9.03, 1.83, 16.51], [-6.47, 1.78, 16.45], [-7.71, 4.45, 17.32], [-10.29, 6.48, 17.38], [-0.01, 3.62, 18.32], [-7.77, 0.13, 18.38], [-7.76, 2.69, 19.37], [-0.08, 1.01, 19.36], [-9.06, 5.47, 19.77], [-6.46, 5.35, 19.72], [-8.88, 0.57, 34.35], [-6.58, 2.39, 34.21], [-4.23, 0.57, 34.07], [-1.98, 2.39, 33.61], [-9.7, 2.4, 32.26], [-7.04, 0.57, 31.82], [-4.6, 2.4, 31.75], [-1.96, 0.57, 31.35], [-9.65, 0.57, 30.01], [-7.45, 2.38, 29.34], [-5.06, 0.58, 29.33], [-2.75, 2.39, 29.25], [-8.94, 6.07, 26.73], [-6.62, 0.58, 26.65], [-4.23, 6.07, 26.64], [-2.02, 0.6, 26.06], [-9.76, 0.65, 24.6], [-7.06, 6.26, 24.29], [-4.52, 0.75, 24.17], [-1.9, 2.28, 23.74], [-9.68, 2.34, 22.17], [-7.52, 0.52, 21.39], [-5.18, 2.66, 21.34], [-2.76, 0.65, 21.28], [-8.88, 4.22, 34.35], [-6.58, 6.04, 34.21], [-4.23, 4.22, 34.07], [-1.98, 6.04, 33.61], [-9.7, 6.04, 32.26], [-7.04, 4.22, 31.82], [-4.6, 6.05, 31.75], [-1.96, 4.22, 31.35], [-9.65, 4.22, 30.01], [-7.45, 6.03, 29.34], [-5.06, 4.23, 29.33], [-2.75, 6.04, 29.25], [-8.94, 2.42, 26.73], [-6.62, 4.23, 26.65], [-4.23, 2.43, 26.64], [-2.03, 4.27, 25.85], [-9.7, 4.14, 24.59], [-7.12, 2.21, 24.15], [-4.7, 4.13, 24.17], [-2.05, 6.24, 23.69], [-9.78, 6.06, 22.44], [-7.52, 4.3, 22.1], [-5.06, 6.17, 21.96], [-2.76, 4.17, 21.84]], "relaxed_positions_A": [[-2.55, 1.01, 6.61], [-5.13, 2.62, 6.62], [-5.15, 0.02, 7.47], [-2.57, 3.62, 7.47], [-2.58, 6.43, 8.21], [-5.16, 4.52, 8.22], [-3.86, 1.82, 9.24], [-1.28, 1.83, 9.24], [-2.58, 4.62, 10.05], [-5.16, 6.32, 10.06], [-5.16, 3.66, 11.0], [-2.58, 7.28, 11.0], [-2.58, 2.74, 11.9], [-5.16, 0.91, 11.9], [-3.87, 5.47, 12.81], [-1.29, 5.47, 12.81], [-2.58, 0.91, 13.72], [-5.16, 2.74, 13.72], [-5.16, 0.0, 14.63], [-2.58, 3.65, 14.63], [-2.6, 6.35, 15.55], [-5.16, 4.56, 15.55], [-3.86, 1.8, 16.43], [-1.28, 1.86, 16.45], [-2.56, 4.51, 17.38], [-5.21, 6.44, 17.35], [-5.17, 3.43, 18.28], [-2.53, 0.07, 18.13], [-2.59, 2.69, 19.24], [-5.13, 0.82, 19.33], [-3.83, 5.43, 19.58], [-1.29, 5.71, 20.04], [-7.71, 1.01, 6.61], [-10.29, 2.62, 6.62], [-10.31, 0.02, 7.47], [-7.73, 3.62, 7.47], [-7.74, 6.43, 8.21], [-0.0, 4.52, 8.22], [-9.02, 1.82, 9.24], [-6.44, 1.83, 9.24], [-7.74, 4.62, 10.05], [-0.0, 6.32, 10.06], [-10.32, 3.66, 11.0], [-7.74, 7.28, 11.0], [-7.74, 2.74, 11.9], [0.0, 0.91, 11.9], [-9.03, 5.47, 12.81], [-6.45, 5.47, 12.81], [-7.74, 0.91, 13.72], [0.0, 2.74, 13.72], [0.0, 0.0, 14.63], [-7.74, 3.65, 14.63], [-7.73, 6.36, 15.56], [-10.31, 4.6, 15.59], [-9.04, 1.87, 16.5], [-6.46, 1.8, 16.47], [-7.73, 4.48, 17.38], [-10.29, 6.49, 17.41], [-0.03, 3.68, 18.34], [-7.75, 0.1, 18.34], [-7.73, 2.72, 19.37], [-0.03, 1.01, 19.33], [-9.09, 5.51, 19.87], [-6.46, 5.36, 19.76], [-8.88, 0.59, 34.48], [-6.58, 2.41, 34.34], [-4.24, 0.59, 34.2], [-1.98, 2.41, 33.74], [-9.7, 2.41, 32.39], [-7.04, 0.59, 31.95], [-4.61, 2.41, 31.88], [-1.97, 0.59, 31.48], [-9.66, 0.59, 30.14], [-7.46, 2.4, 29.47], [-5.07, 0.6, 29.46], [-2.75, 2.41, 29.38], [-8.95, 6.09, 26.86], [-6.62, 0.6, 26.78], [-4.24, 6.09, 26.77], [-2.03, 0.62, 26.19], [-9.74, 0.68, 24.73], [-7.07, 6.23, 24.38], [-4.55, 0.77, 24.27], [-1.92, 2.32, 23.87], [-9.69, 2.38, 22.31], [-7.55, 0.57, 21.44], [-5.19, 2.64, 21.45], [-2.72, 0.66, 21.48], [-8.88, 4.24, 34.48], [-6.58, 6.06, 34.34], [-4.24, 4.24, 34.2], [-1.98, 6.06, 33.74], [-9.7, 6.06, 32.39], [-7.04, 4.24, 31.95], [-4.61, 6.06, 31.88], [-1.97, 4.24, 31.48], [-9.66, 4.24, 30.14], [-7.46, 6.05, 29.47], [-5.07, 4.24, 29.46], [-2.75, 6.06, 29.38], [-8.95, 2.44, 26.86], [-6.62, 4.25, 26.78], [-4.24, 2.44, 26.77], [-2.05, 4.28, 26.02], [-9.72, 4.17, 24.73], [-7.1, 2.29, 24.27], [-4.69, 4.18, 24.29], [-2.0, 6.24, 23.83], [-9.76, 6.09, 22.56], [-7.52, 4.32, 22.15], [-5.08, 6.22, 22.05], [-2.8, 4.21, 21.93]], "largest_force_eV_per_A": 0.072}, "run_times": ["structure search with the learned potential PET-MAD and D3 (112 atoms): 218 s on 16 vCPUs (AMD EPYC).", "r²SCAN+rVV10 relaxation of a slab in our DFT code, 8 runs (48 to 112 atoms): 75 to 1,382 s each on 16 vCPUs (AMD EPYC, Intel Xeon).", "r²SCAN+rVV10 single point of a slab in our DFT code, 3 runs (112 atoms): 260 to 300 s each on 60 vCPUs (Intel Xeon).", "r²SCAN+rVV10 single point of a slab in our DFT code, 4 runs (48 to 64 atoms): 125 to 236 s each on 16 vCPUs (AMD EPYC)."]}